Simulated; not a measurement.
{"formula": "Fe3B7O14", "space_group": "Cc", "property": "Bader charges", "method": {"name": "r²SCAN+U (U = 2.5 eV on Fe), with Bader's analysis of the density", "program": "our DFT code", "known_error": "In our tests on over 100 crystals, our DFT code's and VASP's mean charges of an element differed by 0.01 e in the median, and by about 0.3 e at most, in perchlorates, where our DFT code's match a calculation with all the electrons."}, "notes": ["Sites are numbered by element in the order of the structure's list, and are given only where an element's atoms differ by 0.05 e or more.", "A Bader charge is not an oxidation state: in a salt it's usually smaller, and in an alloy it also counts how the atoms share the space.", "Our own script averages the atoms' charges, and gives any maximum of the density on a bond between two like atoms of a non-metal or metalloid to those atoms.", "The remaining notes are on the crystal's structure and ground state.", "In our tests on oxides, the gap in r²SCAN with a U missed measured ones by 0.5 eV on average, and was about as often too wide as too narrow.", "r²SCAN+U can choose the wrong magnetic order, or give one to a crystal that really has none.", "With a U, an order of the d orbitals can distort a crystal far more than it really does."], "structure": {"cell": {"a": 14.727, "b": 8.488, "c": 8.597, "beta": 125.33}, "sites": [["Fe", "4a", 0, 0.0562, 0], ["Fe", "4a", 0.0004, 0.4402, 0.0105], ["Fe", "4a", 0.3102, 0.2516, 0.5114], ["B", "4a", 0.0102, 0.2532, 0.7166], ["B", "4a", 0.1507, 0.2486, 0.6515], ["B", "4a", 0.185, 0.2518, 0.0563], ["B", "4a", 0.2545, 0.0016, 0.7184], ["B", "4a", 0.2553, 0.492, 0.7172], ["B", "4a", 0.3361, 0.0962, 0.0549], ["B", "4a", 0.3364, 0.4026, 0.0518], ["O", "4a", 0.0714, 0.3323, 0.6506], ["O", "4a", 0.082, 0.1743, 0.9032], ["O", "4a", 0.1457, 0.0865, 0.6447], ["O", "4a", 0.1627, 0.4115, 0.0766], ["O", "4a", 0.2317, 0.163, 0.2306], ["O", "4a", 0.2315, 0.3256, 0.6499], ["O", "4a", 0.2696, 0.251, 0.0059], ["O", "4a", 0.2746, 0.485, 0.4016], ["O", "4a", 0.2794, 0.0273, 0.58], ["O", "4a", 0.3472, 0.0566, 0.9037], ["O", "4a", 0.359, 0.4662, 0.2321], ["O", "4a", 0.4407, 0.3707, 0.0769], ["O", "4a", 0.445, 0.1271, 0.23], ["O", "4a", 0.4658, 0.2666, 0.5798]], "relaxed_in": "r²SCAN+U (U = 2.5 eV on Fe)", "starting_structure": "a guess, made by putting other elements into another crystal's structure, and relaxing or resizing it with learned potentials"}, "values": {"mean_charges_e": {"Fe": 1.65, "B": 2.44, "O": -1.57}, "charges_of_unlike_sites_e": {"Fe1": 1.91, "Fe2": 1.52, "Fe3": 1.52, "O1": -1.62, "O2": -1.57, "O3": -1.59, "O4": -1.61, "O5": -1.61, "O6": -1.61, "O7": -1.61, "O8": -1.61, "O9": -1.61, "O10": -1.6, "O11": -1.55, "O12": -1.57, "O13": -1.61, "O14": -1.24}, "mean_basin_volumes_Å3": {"Fe": 10.8, "B": 1.2, "O": 12.7}}, "ground_state": {"method": "r²SCAN+U", "program": "our DFT code", "energy_above_hull_meV_per_atom": 0, "magnetic_order": "ferrimagnetic"}, "notes_on_the_results": {"notes": ["The remaining notes are on the crystal's structure and ground state.", "The crystal's relaxation began in space group R3c with 48 atoms in the primitive cell, and didn't keep that symmetry.", "Against the structure on which the magnetic orders were first compared, the lowest one's relaxation shifts atoms by up to 0.16 Å."]}, "run_times": {"this_property": ["Our DFT code, r²SCAN+U single point with Bader charges (48 atoms, 108 k-points, spin-polarised): 3.6 min on 16 vCPUs (AMD EPYC)."]}}